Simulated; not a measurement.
{"property": "how strain changes a hop's barrier", "host": "diamond", "formula": "C", "defect": "an interstitial Fe", "symbol": "Fe_i", "method": "Plane-wave PAW DFT, in a supercell of 256 sites with one k-point away from Γ, Gaussian smearing of 0.01 eV and no symmetry, at 0 K and without vibrations, dispersion or spin–orbit coupling. The starts are the lowest form and the highest saddle of the lowest path for long-range travel that a search with elastic bands had found in r²SCAN, without strain and with an older build. r²SCAN relaxed the atoms to 0.005 eV/Å without strain, and to 0.01 at each strain of the series. The saddle, to twice those forces, came from a minimum-mode search that tested its curvature and order once but not its ends, and was mostly followed by relaxations across that mode and our own Newton steps along it. HSE06 and PBEsol each moved the atoms again, without strain. Each method has its own lattice and elastic constants, and its cutoff's middle is 570 eV in r²SCAN, 390 eV in HSE06 and 390 eV in PBEsol. Each relaxed cell was searched for lower electronic states, with an open shell's net spin held. A strained one starts from the unstrained structure and magnetic order, so another form may come lower under strain. Dipoles come from the stress less the perfect supercell's, averaged over the defect's own symmetry. Charged formation energies have Kumagai and Oba's correction, with r²SCAN's static permittivity and its slope in the strain. Their dipoles take the band edge's own slope, in place of the program's estimated offset. A barrier is a plain difference of energies.", "known_error": "This kind missed its check against measurements. The main methods missed five measured migration volumes, all small, by 93% of their mean size on average. Only one was in a host with a gap, germanium, where r²SCAN has the right sign but over twice the size. No saddle's anisotropy was checked. A migration volume can depend on the supercell's size, mostly in oxides and Ge. In r²SCAN a larger supercell changed 13 of 77 migration volumes by over 10% and 0.5 Å³, with a median of 19% among those. Ten of them were among the 32 in oxides, and two among the five in Ge.", "definitions": "Strain and stress are positive in tension. The conventional cell's a lies along x and its b in the plane of x and y, and tensors are listed as xx, yy, zz, yz, xz and xy. The elastic dipole is minus the formation energy's slope in the strain, with the atoms' chemical potentials fixed. The relaxation volume is that energy's slope in the pressure, where 1 Å³ is 6.24 meV/GPa. It's the crystal's change of volume at a fixed number of sites. An atom's listed neighbours are only its nearest, and may leave out bonds that are over about a tenth longer. A charged defect's values depend on where its electrons go, and have the Fermi level tied to the valence band's top unless they name the conduction band. Where a strain splits either edge, dipoles and slopes take its mean. The barrier is the saddle's energy over the lowest form's, which needn't lie beside it, and leaves out the defect's formation. The migration dipole is the saddle's less the mean over the lowest form's orientations, and a positive migration volume means that pressure raises the barrier. Under biaxial strain the crystal is a film on the named plane with a free face, and under uniaxial stress a bar along the named direction with free sides, both by linear elasticity. Slopes are for the printed orientation under each equivalent plane or direction. The series takes at each sign the one that lowers the energy most, as if the defect could turn, and does so for the form and the saddle separately, so it gives the easiest copy of this hop, which needn't be enough for long-range travel. The barrier's slopes hold only while a strain splits the lowest form's orientations by less than kT.", "notes": ["This charge needn't be the stable one at a given Fermi level.", "The series changes the barrier by more than the margin at which the search met another form. No such rival was strained, so at the larger strains this needn't be the barrier to travel."], "host_crystal": {"space_group": "Fd-3m", "a_b_c_Å": {"r²SCAN": [3.56, 3.56, 3.56], "HSE06": [3.545, 3.545, 3.545], "PBEsol": [3.554, 3.554, 3.554]}, "volume_per_atom_Å3": {"r²SCAN": 5.64, "HSE06": 5.57, "PBEsol": 5.61}, "bulk_modulus_GPa": {"r²SCAN": 451, "HSE06": 471, "PBEsol": 451}, "elastic_constants_in_r²SCAN_GPa": {"C11": 1114, "C12": 120, "C44": 588}, "band_gap_eV": {"r²SCAN": 4.36, "HSE06": 5.33, "PBEsol": 4.03}, "gap_under_pressure_meV_per_GPa": {"r²SCAN": 5.2, "HSE06": 5.3, "PBEsol": 5.0}}, "lowest_form": {"charge": 1, "net_spin_μB": 1, "structure_in_r²SCAN": {"point_group_within_0.04_Å": "m", "in_words": "One Fe lies between the sites, with 10 C at 1.75 to 2.04 Å. One C has 3 C at 1.40 to 1.46 Å and 1 Fe at 1.75 Å, and lies 0.47 Å from a site of C, which in the perfect crystal has 4 neighbours at a mean 1.54 Å. The host's other largest moves are C by 0.31 Å and C by 0.31 Å. The largest moments, in μB, are 0.66 on Fe.", "nearest_atoms_Å": ["C 0.40 -0.55 -0.55", "Fe -0.40 0.55 0.55", "C 1.46 -1.19 -1.19", "C -0.35 0.45 -1.31", "C -0.35 -1.31 0.45", "C -1.48 -0.12 1.75", "C -1.48 1.75 -0.12", "C 0.54 1.68 1.68", "C 1.43 0.81 0.81", "C -2.34 0.71 0.71", "C -0.47 0.70 2.58", "C -0.47 2.58 0.70"]}, "Bader_charges_and_volumes_in_r²SCAN": "Fe +0.85 e and 6.1 Å³; C -0.11 e and 5.3 Å³", "elastic_dipole_eV": {"r²SCAN": [38.0, 45.4, 45.4, 25.2, -5.2, -5.2], "HSE06": [37.7, 45.3, 45.3, 22.5, -4.0, -4.0], "PBEsol": [37.8, 43.8, 43.8, 23.6, -4.9, -4.9]}, "relaxation_volume_Å3": {"r²SCAN": 15.3, "HSE06": 14.6, "PBEsol": 14.8}, "relaxation_volume_with_the_Fermi_level_at_the_conduction_band_Å3": {"r²SCAN": 16.1, "HSE06": 15.4, "PBEsol": 15.7}}, "saddle": {"charge": 1, "net_spin_μB": 1, "structure_in_r²SCAN": {"point_group_within_0.04_Å": "2", "in_words": "One Fe lies between the sites, with 2 C at 1.60 Å, 2 C at 1.77 Å, 2 C at 1.94 Å and 2 C at 2.28 Å. One C has 2 C at 1.41 to 1.44 Å and 1 Fe at 1.60 Å, and lies 0.45 Å from a site of C, which in the perfect crystal has 4 neighbours at a mean 1.54 Å. The host's other largest moves are C by 0.45 Å. The largest moments, in μB, are 0.87 on Fe.", "nearest_atoms_Å": ["C 0.76 0.26 0.07", "Fe -0.76 -0.26 -0.07", "C 1.33 1.13 1.02", "C 1.35 -0.70 -0.82", "C -0.61 -0.77 1.44", "C -0.68 1.28 -0.94", "C -1.62 -1.80 0.01", "C -2.48 -0.77 -0.80", "C -1.49 0.26 -1.79", "C -1.50 0.19 2.03"]}, "Bader_charges_and_volumes_in_r²SCAN": "Fe +0.81 e and 6.4 Å³; C -0.18 e and 5.9 Å³", "elastic_dipole_eV": {"r²SCAN": [50.2, 41.4, 50.2, -8.2, 1.3, 8.2], "HSE06": [49.4, 43.0, 49.4, -10.6, -0.8, 10.6], "PBEsol": [48.4, 40.4, 48.4, -7.2, 1.7, 7.2]}, "relaxation_volume_Å3": {"r²SCAN": 16.8, "HSE06": 16.1, "PBEsol": 16.3}, "relaxation_volume_with_the_Fermi_level_at_the_conduction_band_Å3": {"r²SCAN": 17.6, "HSE06": 16.9, "PBEsol": 17.1}}, "hop": {"largest_moves_between_its_ends": "Fe by (1.1, -1.0, -0.8) Å", "barrier_eV": {"r²SCAN": 1.36, "HSE06": 1.13, "PBEsol": 1.68}, "migration_dipole_eV": {"r²SCAN": [7.2, -1.6, 7.2, -8.2, 1.3, 8.2], "HSE06": [6.6, 0.2, 6.6, -10.6, -0.8, 10.6], "PBEsol": [6.7, -1.3, 6.7, -7.2, 1.7, 7.2]}, "migration_volume_Å3": {"r²SCAN": 1.5, "HSE06": 1.5, "PBEsol": 1.4}, "slopes_of_the_barrier": {"meV_per_%_of_biaxial_strain": {"(0 0 1), (1 0 0)": {"r²SCAN": -41, "HSE06": -52, "PBEsol": -36}, "(0 1 0)": {"r²SCAN": -148, "HSE06": -131, "PBEsol": -137}}, "meV_per_%_of_strain_under_uniaxial_stress": {"[1 1 0], [0 1 -1]": {"r²SCAN": -103, "HSE06": -133, "PBEsol": -91}, "[1 -1 0], [0 1 1]": {"r²SCAN": 63, "HSE06": 82, "PBEsol": 56}, "[1 0 -1]": {"r²SCAN": -59, "HSE06": -73, "PBEsol": -50}, "[1 0 1]": {"r²SCAN": -86, "HSE06": -57, "PBEsol": -85}}}, "classical_rates_with_an_assumed_prefactor_of_1e13_per_s": {"at_400_°C": {"log10_of_hops_per_s": {"r²SCAN": 2.8, "HSE06": 4.6, "PBEsol": 0.4}, "factor_at_1_GPa_of_pressure": {"r²SCAN": 0.85, "HSE06": 0.85, "PBEsol": 0.86}, "range_of_the_methods_in_decades": 4.2}, "at_1000_°C": {"log10_of_hops_per_s": {"r²SCAN": 7.6, "HSE06": 8.5, "PBEsol": 6.3}, "factor_at_1_GPa_of_pressure": {"r²SCAN": 0.92, "HSE06": 0.92, "PBEsol": 0.92}, "range_of_the_methods_in_decades": 2.2}}}, "agreement_of_the_methods": "Each of the defect's volumes and slopes has 3 methods. Of the 11 that aren't close to zero, they agree on every sign, and their range is a median 11% of the largest size.", "series_in_r²SCAN": {"hydrostatic_pressure": {"volume_change_%": [-1.5, 0.0, 1.5], "pressure_GPa": [6.98, 0.0, -6.57], "lowest_form": {"mean_distance_from_Fe_to_its_8_nearest_C_Å": [1.82, 1.828, 1.837]}, "saddle": {"mean_distance_from_Fe_to_its_4_nearest_C_Å": [1.679, 1.686, 1.693]}, "barrier_eV": [1.43, 1.365, 1.301]}, "biaxial_strain_on_(0 0 1)_unless_another_is_named": {"strain_%": [-2.0, -1.0, 0.0, 1.0, 2.0], "stress_GPa": [-26.09, -12.55, 0.0, 11.63, 22.39], "volume_change_per_unit_strain": 1.78, "lowest_form": {"plane": ["(0 0 1)", "(0 0 1)", null, "(1 0 0)", "(1 0 0)"], "mean_distance_from_Fe_to_its_8_nearest_C_Å": [1.806, 1.817, 1.828, 1.837, 1.846]}, "saddle": {"plane": ["(0 0 1)", "(0 0 1)", null, "(0 1 0)", "(0 1 0)"], "mean_distance_from_Fe_to_its_4_nearest_C_Å": [1.669, 1.678, 1.686, 1.692, 1.699]}, "barrier_eV": [1.534, 1.443, 1.365, 1.274, 1.179]}, "uniaxial_stress_along_[1 1 0]_unless_another_is_named": {"strain_%": [-1.0, 0.0, 1.0], "stress_GPa": [-12.31, 0.0, 11.54], "volume_change_per_unit_strain": 0.88, "lowest_form": {"direction": ["[0 1 -1]", null, "[0 1 1]"], "mean_distance_from_Fe_to_its_8_nearest_C_Å": [1.826, 1.828, 1.835]}, "saddle": {"direction": ["[1 -1 0]", null, "[1 1 0]"], "mean_distance_from_Fe_to_its_4_nearest_C_Å": [1.685, 1.686, 1.694]}, "barrier_eV": [1.538, 1.365, 1.557]}}, "run_times": ["r²SCAN relaxation and search for lower states of the perfect supercell, in the DFT code (256 atoms): 198 s on 8 vCPUs (AMD EPYC).", "r²SCAN relaxation and search for lower states, in the DFT code (257 atoms): 679 s on 8 vCPUs (Intel Xeon).", "r²SCAN relaxations and searches for lower states under strain of the perfect supercell, in the DFT code, 8 runs (256 atoms): 145 to 320 s each on 8 vCPUs (AMD EPYC, Intel Xeon).", "r²SCAN relaxations and searches for lower states under strain, in the DFT code (257 atoms): 7,786 s on 8 vCPUs (Intel Xeon).", "r²SCAN saddle search and search for lower states, in the DFT code (257 atoms): 2,591 s on 8 vCPUs (Intel Xeon).", "r²SCAN saddle searches and searches for lower states under strain, in the DFT code (257 atoms): 3,578 s on 8 vCPUs (AMD EPYC).", "HSE06 relaxation and search for lower states of the perfect supercell, in the DFT code (256 atoms): 571 s on 8 vCPUs (AMD EPYC).", "HSE06 relaxation and search for lower states, in the DFT code (257 atoms): 48 s on one H100.", "HSE06 saddle search and search for lower states, in the DFT code (257 atoms): 34 s on one H100.", "PBEsol relaxation and search for lower states of the perfect supercell, in the DFT code (256 atoms): 39 s on 8 vCPUs (AMD EPYC).", "PBEsol relaxation and search for lower states, in the DFT code (257 atoms): 106 s on 8 vCPUs (AMD EPYC).", "PBEsol saddle search and search for lower states, in the DFT code (257 atoms): 625 s on 8 vCPUs (Intel Xeon)."]}